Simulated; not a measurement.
{"formula": "Sr4CrRe2O12", "space_group": "R-3m", "property": "electric field gradients and quadrupole couplings", "method": {"name": "r²SCAN+U (U = 1 eV on Cr)", "program": "dft", "known_error": "In our tests on 74 crystals, none a known magnet or with a U, 83 quadrupole couplings lay typically 10% from the measured ones, but small ones can be far off, and in four salts with nearly degenerate d orbitals Fe's Mössbauer splittings were mostly 1.6 to 3 times too large."}, "notes": ["The gradients are for atoms at rest. Vzz is the tensor's principal value of largest size. A coupling is the size of eQVzz/h, for the isotope's tabulated quadrupole moment Q (Stone, IAEA, INDC(NDS)-0833, 2021). A site's number counts its element's sites in the structure's order. The gradients are calculated with harder PAW data than usual, which can change the gradients at elements other than Re by about a tenth.", "Spin–orbit coupling is left out, which can move the gradients at and beside Re. In our tests it moved some heavy elements' by next to nothing, and Bi's in Bi₂Se₃ by over half.", "The gradients are those of the magnetic state, whose order, uneven filling of the orbitals or slight distortion can give a site a gradient or an asymmetry that the structure's symmetry forbids. Where it makes a site's atoms differ, the largest is given. An NQR line leaves out the hyperfine field of that order, which would split it.", "The remaining notes are on the crystal's structure and ground state.", "r²SCAN+U can choose the wrong magnetic order, or give one to a crystal that really has none."], "caution": "Some of these results are doubtful; see the notes after them.", "values": {"sites": {"Sr1": {"Vzz_1e21_V_per_m2": -0.58, "asymmetry": 0.0, "isotope": "87Sr", "quadrupole_coupling_size_MHz": 4.3, "highest_NQR_line_MHz": 0.716}, "Sr2": {"Vzz_1e21_V_per_m2": -1.33, "asymmetry": 0.0, "isotope": "87Sr", "quadrupole_coupling_size_MHz": 9.8, "highest_NQR_line_MHz": 1.63}, "Cr": {"Vzz_1e21_V_per_m2": -0.02}, "Re": {"Vzz_1e21_V_per_m2": 1.94, "asymmetry": 0.0, "Vzz_axis": "along c", "isotope": "187Re", "quadrupole_coupling_size_MHz": 91.1, "highest_NQR_line_MHz": 27.3}, "O1": {"Vzz_1e21_V_per_m2": 5.23, "asymmetry": 0.03, "isotope": "17O", "quadrupole_coupling_size_MHz": 3.23, "highest_NQR_line_MHz": 0.97}, "O2": {"Vzz_1e21_V_per_m2": 1.56, "asymmetry": 0.94, "isotope": "17O", "quadrupole_coupling_size_MHz": 0.964, "highest_NQR_line_MHz": 0.258}}}, "structure": {"cell": {"a": 5.504, "c": 26.73}, "sites": [["Sr", "6c", 0, 0, 0.1335], ["Sr", "6c", 0, 0, 0.2905], ["Cr", "3a", 0, 0, 0], ["Re", "6c", 0, 0, 0.4197], ["O", "18h", 0.1637, 0.8363, 0.6248], ["O", "18h", 0.1632, 0.8368, 0.4555]], "relaxed_in": "r²SCAN+U (U = 1 eV on Cr)", "starting_structure": "a guess, made by putting other elements into a known structure and scaling its cell"}, "ground_state": {"method": "r²SCAN+U", "program": "dft", "energy_above_hull_meV_per_atom": 0, "magnetic_order": "ferromagnetic"}, "notes_on_the_results": {"notes": ["At Re, a coarser mesh of k-points changes the gradient by 18%.", "By Löwdin's projections, Re's d orbitals hold 4.61 electrons, and dxy + dx²−y² − (dxz + dyz)/2 − dz² is −0.02, with z along the axis of Vzz. These counts move charge from anions to cations, so they compare only between sites with like neighbours, and to about 0.03 electron. A positive imbalance makes Vzz more positive, but uneven p orbitals, which aren't counted, often outweigh it.", "At Sr1, Sr2, Cr, O1 and O2, a coarser mesh of k-points may change the gradient by up to a quarter, or by 0.04 × 10²¹ V/m² where it is small.", "At Cr the asymmetry comes out as 0.00, and 53Cr's coupling and highest NQR line as 0.085 and 0.043 MHz. Only Vzz is given as a value, and it shows only that the gradient is near zero, since in a metal so small a one may be mostly the k-mesh's noise.", "Where the asymmetry is near 1, Vzz's sign and axis say little.", "The remaining notes are on the crystal's structure and ground state.", "The Cr ions lie on a symmetry axis and, by a rough count from the net moment, may have their d level partly filled. Uniform strains that split it led to no clearly lower state, but no run started from a Jahn–Teller distortion that alternates from ion to ion. So r²SCAN+U could have missed a gap that needs such a distortion, or an order of the orbitals or charges.", "The electrons with a U may settle in several states, and this is the lowest that a search found in this cell.", "The ground state's Fermi level lies about 0.3 eV above a gap of about 1.1 eV, with 1 electron between them for every 19 atoms.", "The crystal comes out as a metal with its U, which suits insulators: a U favours moments, and an order of charges or orbitals that would open a gap can be missed."]}, "run_times": {"this_property": ["r²SCAN+U single point with electric field gradients, 2 runs (19 atoms, spin-polarised, 800 eV cutoff): 81 s (500 k-points) and 3.9 min (864 k-points) on 16 vCPUs (Intel Xeon).", "r²SCAN+U single point (19 atoms, 512 k-points, spin-polarised): 23 s on 16 vCPUs (AMD EPYC).", "Together these used 89 vCPU-minutes."]}}